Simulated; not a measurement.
{"formula": "YMnGe", "space_group": "Pnma", "property": "relaxed structure and formation energy", "method": {"name": "r²SCAN", "program": "dft", "known_error": "On magnetic metals in our tests, it missed measured formation enthalpies by 0.08 eV per atom and volumes by 2% on average. Its competing phases and elements may have used one too. Put on one zero, their energies agreed within 0.13 meV per atom in nine of ten, but about one magnetic run in fifty ended in another state."}, "notes": ["A learned potential took the relaxation's first steps, and DFT finished it. No distortion of lower symmetry was looked for, except any that an order of spins or orbitals brings, so the crystal may be unstable against one.", "The hull is built from a list of measured and predicted phases of these elements, in the same method. Most of those were relaxed by a learned potential and then loosely by DFT, which in a few left the potential's cell as it was.", "In our tests the cohesive energies of 22 transition metals missed by 0.4 eV per atom on average, and a compound carries its elements' errors in proportion.", "The states at the Fermi level are averaged over about 0.1 eV.", "A real form can lie above another if it is made at high pressure or temperature. DFT can also misrank two forms, as r²SCAN puts rutile above anatase, and hcp Co above bcc.", "A non-collinear magnetic order, of which none was calculated, may be lower.", "r²SCAN can give a metal moments that are too large, or that the real one lacks, and can choose the wrong order.", "r²SCAN's large moments on Mn made several metals' volumes over 5% too large in our tests."], "caution": "Some of these results are doubtful; see the notes after them.", "values": {"formation_energy_eV_per_atom": -0.704, "energy_above_hull_meV_per_atom": 12, "cohesive_energy_eV_per_atom": 4.45, "band_gap_eV": 0.0, "states_at_fermi_level_per_eV_per_atom": 0.5, "unenhanced_sommerfeld_coefficient_mJ_per_K2_per_mol_of_atoms": 1.18, "density_g_per_cm3": 5.99, "volume_Å3_per_atom": 20.02, "magnetic_order": "antiferromagnetic", "kind_of_order_is_decided_in_this_method": true, "net_moment_μB_per_formula_unit": 0.0, "dimensions_of_bonding": 3, "is_polar": false, "nearest_neighbours_Å": {"Mn–Ge": 2.61, "Y–Ge": 2.99}, "neighbours": {"Y": "5 Ge (2 at 2.99, 1 at 3.00 and 2 at 3.02 Å), 6 Mn at 3.22 to 3.33 Å and 2 Y at 3.55 Å", "Mn": "4 Ge (2 at 2.61, 1 at 2.64 and 1 at 2.80 Å), 2 Mn at 3.01 Å and 6 Y at 3.22 to 3.33 Å", "Ge": "4 Mn (2 at 2.61, 1 at 2.64 and 1 at 2.80 Å) and 5 Y (2 at 2.99, 1 at 3.00 and 2 at 3.02 Å)"}, "lowest_mixture_of_other_formulas": [{"formula": "Y4Ge3", "space_group": "I-43d", "share_of_atoms": 0.467, "formation_energy_eV_per_atom": -1.013, "structure_is_by_analogy": true}, {"formula": "YMn2Ge2", "space_group": "I4/mmm", "share_of_atoms": 0.333, "formation_energy_eV_per_atom": -0.588, "structure_is_from": "the Materials Project"}, {"formula": "Mn", "share_of_atoms": 0.2}], "energy_above_that_mixture_meV_per_atom": -36}, "measured": ["Measured at an unlisted temperature: a = 7.043 Å, b = 4.107 Å and c = 8.170 Å (Klosek et al., Journal of Magnetism and Magnetic Materials 256, 69, 2003; COD 1533963). The relaxed volume is 1.6% larger. In the measured cell, the relaxed fractional coordinates put every atom within 0.10 Å of its measured place.", "Measured: volume 19.69 Å³/atom (diffraction)."], "structure": {"cell": {"a": 7.102, "b": 4.136, "c": 8.177}, "sites": [["Y", "4c", 0.0235, 0.25, 0.1753], ["Mn", "4c", 0.1389, 0.25, 0.5582], ["Ge", "4c", 0.2742, 0.25, 0.8797]], "relaxed_in": "r²SCAN", "before_relaxation": {"source": "a measured one from the Crystallography Open Database", "space_group": "Pnma", "cell": {"a": 7.043, "b": 4.107, "c": 8.17}, "sites": [["Y", "4c", 0.024, 0.25, 0.183], ["Mn", "4c", 0.151, 0.25, 0.553], ["Ge", "4c", 0.271, 0.25, 0.869]]}}, "notes_on_the_results": {"notes": ["The formation energy is relative to hcp Y (ferromagnetic in r²SCAN, unlike the real metal; the moments lower it by about 40 meV per atom), antiferromagnetic δ-Mn (lower in r²SCAN than its usual form) and diamond Ge.", "The crystal lies 12 meV per atom above another structure of this formula, one built by analogy with a form of YMnSi, in space group P4/nmm. That structure has a formation energy of −0.716 eV per atom and 20.0 Å³ per atom, and is listed with 6 atoms in its primitive cell. On its own mesh of k-points, that structure's gap is zero in r²SCAN.", "The relaxed crystal is itself among the listed phases, one from the Materials Project, and the Materials Project or the COD lists a sample in its space group.", "In its magnetic order, a distortion strains the crystal by up to 0.3% and shifts atoms by up to 0.01 Å, which is averaged out in the structure that is given."]}, "run_times": {"relaxation_and_ground_state": ["r²SCAN single point (12 atoms, 54 k-points, spin-polarised): 18 s on 4 vCPUs (AMD EPYC).", "r²SCAN single point, 17 runs (spin-polarised): from 7 s (12 atoms, 200 k-points, light settings) to 34 s (24 atoms, 180 k-points) on 16 vCPUs (AMD EPYC), summing to 5.2 min.", "r²SCAN relaxation, 3 runs (spin-polarised, 6 steps): from 25 s (12 atoms, 168 k-points) to 46 s (24 atoms, 90 k-points) on 16 vCPUs (AMD EPYC), summing to 1.9 min.", "r²SCAN single point with band energies (24 atoms, 180 k-points, bands at 157 k-points, spin-polarised): 84 s on 16 vCPUs (AMD EPYC).", "Together these used 2.3 vCPU-hours."]}}